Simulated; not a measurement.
{"formula": "Mn2ZrF8", "space_group": "I-4", "property": "band gap", "method": {"name": "HSE06, without phonons or spin–orbit coupling", "program": "dft", "known_error": "We have no test on such salts of divalent manganese, and in our tests on ten ionic halides without moments, to which it gave 4 to 6 eV, HSE06 was 1.1 to 2.6 eV narrower than the measured band gap."}, "notes": ["Whether the gap is direct is judged in the zone of the magnetic cell, which is twice as large as the crystal's primitive cell and folds its bands.", "Excitations within a partly filled d shell can absorb light far below this gap.", "The remaining notes are on the crystal's structure and ground state.", "r²SCAN+U can choose the wrong magnetic order, or give one to a crystal that really has none."], "structure": {"cell": {"a": 4.996, "c": 10.87}, "sites": [["Mn", "4e", 0, 0, 0.3229], ["Zr", "2a", 0, 0, 0], ["F", "8g", 0.182, 0.189, 0.1682], ["F", "8g", 0.2241, 0.7627, 0.5612]], "relaxed_in": "r²SCAN+U (U = 1.7 eV on Mn)", "starting_structure": "a calculated one from the Open Quantum Materials Database"}, "values": {"band_gap_eV": 5.87, "gap_type": "direct", "least_direct_gap_eV": 5.87, "sizes_of_the_largest_moments_within_atomic_spheres_μB": {"Mn": 4.23}}, "ground_state": {"method": "r²SCAN+U", "program": "dft", "energy_above_hull_meV_per_atom": 0, "band_gap_eV": 4.66, "magnetic_order": "antiferromagnetic"}, "notes_on_the_results": {"notes": ["The remaining notes are on the crystal's structure and ground state.", "The crystal's structure is within 0.1 Å of space group I-42m."]}, "run_times": {"this_property": ["HSE06 single point with band energies (22 atoms, 18 k-points, bands at 4 k-points, spin-polarised): 55 s on 16 vCPUs (AMD EPYC)."]}}